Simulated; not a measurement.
{"layers_of": "CO", "formula": "CO", "series": "Only the coverage changes.", "face": "Ru(0001)", "about": "Part of a network of reactions for the thermal atomic layer deposition of Ru on itself. The slab was cut from the crystal at rev-vdW-DF2's lattice (a = 2.711, c = 4.276 Å), and is 6.4 Å thick, with its lowest 50% of atoms held. In rev-vdW-DF2's tests of this slab with Cl, CO and an adatom, a finer k-mesh than the energies' moved an energy of adsorption by up to 0.01 eV (0.5%), a wider cell (where the site was the same) by 0.01 eV (0.6%), and more held layers by 0.07 eV (3.3%), where the percentages are of those energies' mean size.", "method": "Plane-wave PAW DFT in our DFT code. rev-vdW-DF2 made the structures and vibrations, from starts that learned potentials proposed, and r²SCAN+rVV10, optB88-vdW and RPBE are single points on those structures. optB88-vdW is close kin to rev-vdW-DF2, so their agreement shows little. RPBE has no dispersion, so it binds large fragments too weakly, to the slab and to each other. A star marks what is adsorbed. Energies are electronic, with no zero-point energy unless they say so. PET-MAD ran with D3 dispersion. The slab is Ru64, with its lowest 32 atoms held, in a cell of 1.02 nm² by 22.5 Å, with a dipole correction. Its k-mesh is 2×2 shifted for structures and 3×3 shifted for energies, which are extrapolated from a Gaussian smearing of 0.2 eV. Each energy had a search for lower electronic states. rev-vdW-DF2's also tested for a magnet, and the other methods have spin only where it found one. Each layer is the lowest that was found with every copy whole and touching the slab, and with no atom of the slab over about 1.8 Å from its site. It has to repeat with the cell, so an order that doesn't fit is missed. Copies may not come within bonding distance, of about 1.25 single bonds, except by metal, Si or B atoms, or as bare P. Nothing here tests a layer against breaking up, or against a compound of the film.", "known_errors": ["Against 9 binding energies of H, O and small molecules on Ru, Rh and Ir, derived from measurements, the mean absolute error was 0.33 eV (29% of the mean size) in rev-vdW-DF2, 0.49 (43%) in r²SCAN+rVV10, 0.33 (29%) in optB88-vdW and 0.29 (25%) in RPBE. In rev-vdW-DF2, all of them were too strong. RPBE's error is mostly that of NH₃ and two alkanes, which it binds too weakly or not at all. In rev-vdW-DF2, 7 differences between them of over 0.2 eV (0.61 on average) were 25% off, and 100% had the right sign. So rev-vdW-DF2 missed our pass mark (0.2 eV and 25%, with differences under 50% off and 85% right in sign). Trends between faces are barely tested. No measured case had a halogen, a precursor or a large ligand, or was on Mo or a compound.", "Against the 7 densest layers seen in vacuum on Ru and Rh, the mean absolute error was 0.10 of a layer (17% of the mean size) in rev-vdW-DF2, 0.14 (23%) in r²SCAN+rVV10, 0.10 (17%) in optB88-vdW and 0.08 (14%) in RPBE. Ours end where one more molecule binds by under 30 kT, partly at assumed temperatures, and Cl's and Br's were 56% and 31% too dense in rev-vdW-DF2, though slow sticking may limit the measured ones. Against 2 measured falls of binding with coverage on Ru, the mean absolute error was 0.18 eV (41% of the mean size) in rev-vdW-DF2, 0.15 (34%) in r²SCAN+rVV10, 0.18 (40%) in optB88-vdW and 0.07 (16%) in RPBE. So rev-vdW-DF2 met our pass mark (20% in the layers, and 0.2 eV and 50% in the falls). No measured case was of a large ligand, or on Mo or a compound.", "For 42 random fragments and faces, a search twice as long from another seed differed by 0.010 eV a copy on average over 216 counts (4% of their mean change with coverage), and 0.24 at worst, where no atom of the slab had moved by over 0.8 Å. Where one had, it was 0.037 eV a copy on average over 69 counts (11% of their mean change with coverage), and 0.23 at worst.", "In 54 random cases with no spin in the narrower cells, VASP's r²SCAN+rVV10 gave the changes in a copy's mean energy with coverage within 0.011 eV of this program's on average (2.4% of their mean size), and 0.05 eV at worst."], "search": "At each count the learned potential PET-MAD began 64 to 96 relaxations, of ordered and random arrangements and of changes to the lowest. Another learned potential also ranked the lowest, with short anneals. DFT relaxed up to 4 of each count, and a lower one may exist.", "reaction": "CO(g) → CO*", "how_to_read": "A further copy's energy is the mean for those added since the row before. Structures have z from the clean slab's highest atom. Only the last listed copy vibrates, with everything else still, and it needn't be a typical one.", "clean_face_in_rev-vdW-DF2": {"sides_Å": [[10.84, 0.0], [-5.42, 9.39]], "repeats_of_its_smallest_cell": 16, "work_function_eV": 5.3, "highest_atoms_Å": "Ru 0.01 1.56 -2.06; Ru -1.35 3.91 -2.06; Ru -2.70 6.26 -2.06; Ru -4.06 8.60 -2.06; Ru 2.72 1.56 -2.06; Ru 1.36 3.91 -2.06; Ru 0.01 6.26 -2.06; Ru -1.35 8.60 -2.06; Ru 5.43 1.56 -2.06; Ru 4.07 3.91 -2.06; Ru 2.72 6.26 -2.06; Ru 1.36 8.60 -2.06; Ru 8.14 1.56 -2.06; Ru 6.78 3.91 -2.06; Ru 5.43 6.26 -2.06; Ru 4.07 8.60 -2.06; Ru 1.36 0.78 0.00; Ru 0.00 3.13 0.00; Ru -1.35 5.48 0.00; Ru -2.71 7.82 0.00; Ru 4.07 0.78 0.00; Ru 2.71 3.13 0.00; Ru 1.36 5.48 0.00; Ru 0.00 7.82 0.00; Ru 6.78 0.78 0.00; Ru 5.42 3.13 0.00; Ru 4.07 5.48 0.00; Ru 2.71 7.82 0.00; Ru 9.49 0.78 0.00; Ru 8.13 3.13 0.00; Ru 6.78 5.48 0.00; Ru 5.42 7.82 0.00"}, "layers": [{"copies": 1, "per_nm²": 1.0, "each_further_copy_eV": {"rev-vdW-DF2": -2.03, "r²SCAN+rVV10": -2.22, "optB88-vdW": -1.99, "RPBE": -1.65, "range": "0.57 eV, 29% of their mean size (0.23 eV without RPBE)", "signs": "agree"}, "in_rev-vdW-DF2": {"copies_by_their_bonds": {"C to 1 Ru": 1}, "bonds_to_the_slab_Å": {"C–Ru": "1.89"}, "mean_bader_charge_e": -0.24, "work_function_eV": 5.49, "largest_move_of_a_slab_atom_Å": 0.12, "the_last_copy's_wavenumbers_cm-1": "46 49 404 405 428 1955", "structure_Å": "C -2.73 7.83 2.01; O -2.74 7.84 3.17"}}, {"copies": 4, "per_nm²": 3.9, "each_further_copy_eV": {"rev-vdW-DF2": -2.01, "r²SCAN+rVV10": -2.19, "optB88-vdW": -1.97, "RPBE": -1.61, "range": "0.58 eV, 30% of their mean size (0.22 eV without RPBE)", "signs": "agree"}, "mean_of_all_copies_eV": {"rev-vdW-DF2": -2.01, "r²SCAN+rVV10": -2.2, "optB88-vdW": -1.97, "RPBE": -1.62}, "in_rev-vdW-DF2": {"copies_by_their_bonds": {"C to 1 Ru": 4}, "bonds_to_the_slab_Å": {"C–Ru": "1.89"}, "to_the_nearest_other_copy_Å": "4.69", "mean_bader_charge_e": -0.23, "work_function_eV": 5.94, "largest_move_of_a_slab_atom_Å": 0.12, "the_last_copy's_wavenumbers_cm-1": "45 48 404 406 425 1959", "structure_Å": "C -2.73 7.82 2.01; O -2.75 7.81 3.17; C -0.02 3.13 2.01; O -0.04 3.12 3.17; C 6.76 0.77 2.01; O 6.74 0.76 3.17; C 4.05 5.47 2.01; O 4.02 5.47 3.17"}}, {"copies": 6, "per_nm²": 5.9, "each_further_copy_eV": {"rev-vdW-DF2": -1.92, "r²SCAN+rVV10": -2.09, "optB88-vdW": -1.89, "RPBE": -1.41, "range": "0.68 eV, 37% of their mean size (0.20 eV without RPBE)", "signs": "agree"}, "mean_of_all_copies_eV": {"rev-vdW-DF2": -1.98, "r²SCAN+rVV10": -2.16, "optB88-vdW": -1.94, "RPBE": -1.55}, "in_rev-vdW-DF2": {"copies_by_their_bonds": {"C to 1 Ru": 6}, "bonds_to_the_slab_Å": {"C–Ru": "1.89 to 1.90"}, "to_the_nearest_other_copy_Å": "3.21 to 4.18", "mean_bader_charge_e": -0.22, "work_function_eV": 6.17, "largest_move_of_a_slab_atom_Å": 0.11, "the_last_copy's_wavenumbers_cm-1": "52 61 396 403 419 1955", "structure_Å": "C 5.16 7.87 1.98; O 5.02 7.89 3.13; C -0.28 2.98 1.98; O -0.42 2.90 3.12; C 6.76 0.77 2.01; O 6.76 0.75 3.16; C -2.47 7.85 1.99; O -2.35 7.87 3.14; C 2.99 2.96 1.97; O 3.12 2.88 3.12; C 1.35 5.80 1.98; O 1.34 5.96 3.12"}}, {"copies": 8, "per_nm²": 7.9, "each_further_copy_eV": {"rev-vdW-DF2": -1.81, "r²SCAN+rVV10": -1.98, "optB88-vdW": -1.77, "RPBE": -1.2, "range": "0.78 eV, 46% of their mean size (0.21 eV without RPBE)", "signs": "agree"}, "mean_of_all_copies_eV": {"rev-vdW-DF2": -1.94, "r²SCAN+rVV10": -2.12, "optB88-vdW": -1.9, "RPBE": -1.46}, "in_rev-vdW-DF2": {"copies_by_their_bonds": {"C to 1 Ru": 8}, "bonds_to_the_slab_Å": {"C–Ru": "1.90"}, "to_the_nearest_other_copy_Å": "3.09 to 3.94", "mean_bader_charge_e": -0.21, "work_function_eV": 6.34, "largest_move_of_a_slab_atom_Å": 0.12, "the_last_copy's_wavenumbers_cm-1": "58 73 379 397 414 1948", "structure_Å": "C 0.89 5.28 1.93; O 0.67 5.16 3.06; C 2.70 2.64 1.95; O 2.69 2.40 3.09; C 2.68 7.80 1.97; O 2.66 7.81 3.12; C -2.71 7.83 2.00; O -2.71 7.85 3.16; C 4.48 5.29 1.95; O 4.67 5.18 3.08; C 8.11 3.59 1.94; O 8.09 3.83 3.07; C -0.95 0.93 1.95; O -0.75 1.03 3.08; C 6.31 0.94 1.94; O 6.09 1.04 3.07"}}, {"copies": 10, "per_nm²": 9.8, "each_further_copy_eV": {"rev-vdW-DF2": -1.8, "r²SCAN+rVV10": -1.87, "optB88-vdW": -1.61, "RPBE": -0.77, "range": "1.10 eV, 73% of their mean size (0.26 eV without RPBE)", "signs": "agree"}, "mean_of_all_copies_eV": {"rev-vdW-DF2": -1.91, "r²SCAN+rVV10": -2.07, "optB88-vdW": -1.84, "RPBE": -1.32}, "in_rev-vdW-DF2": {"copies_by_their_bonds": {"C to 3 Ru": 7, "C to 1 Ru": 3}, "bonds_to_the_slab_Å": {"C–Ru": "1.92 to 2.41"}, "to_the_nearest_other_copy_Å": "2.92 to 3.20", "mean_bader_charge_e": -0.28, "work_function_eV": 6.91, "largest_move_of_a_slab_atom_Å": 0.11, "the_last_copy_is_bonded": "C to 3 Ru", "the_last_copy's_wavenumbers_cm-1": "113 203 294 310 349 1760", "structure_Å": "C 4.11 0.81 1.95; O 4.12 0.81 3.10; C 6.78 5.42 1.95; O 6.78 5.42 3.10; C -4.05 8.60 1.50; O -4.07 8.61 2.68; C 1.36 8.45 1.53; O 1.36 8.71 2.69; C 1.36 2.61 1.65; O 1.36 2.50 2.82; C 3.84 6.91 1.65; O 3.93 6.96 2.82; C -1.16 6.93 1.64; O -1.23 6.97 2.82; C 3.95 3.98 1.54; O 4.16 3.86 2.69; C 9.45 0.81 1.95; O 9.44 0.81 3.10; C -1.22 3.98 1.53; O -1.45 3.86 2.69"}}, {"copies": 12, "per_nm²": 11.8, "each_further_copy_eV": {"rev-vdW-DF2": -1.74, "r²SCAN+rVV10": -1.86, "optB88-vdW": -1.68, "RPBE": -0.92, "range": "0.94 eV, 61% of their mean size (0.18 eV without RPBE)", "signs": "agree"}, "mean_of_all_copies_eV": {"rev-vdW-DF2": -1.88, "r²SCAN+rVV10": -2.03, "optB88-vdW": -1.81, "RPBE": -1.26}, "in_rev-vdW-DF2": {"copies_by_their_bonds": {"C to 3 Ru": 8, "C to 1 Ru": 4}, "bonds_to_the_slab_Å": {"C–Ru": "1.93 to 2.20"}, "to_the_nearest_other_copy_Å": "3.04 to 3.13", "mean_bader_charge_e": -0.26, "work_function_eV": 7.05, "largest_move_of_a_slab_atom_Å": 0.09, "the_last_copy_is_bonded": "C to 3 Ru", "the_last_copy's_wavenumbers_cm-1": "159 170 251 267 329 1764", "structure_Å": "C -2.75 9.41 1.61; O -2.72 9.39 2.79; C 8.13 3.13 1.93; O 8.13 3.13 3.08; C 0.00 7.82 1.93; O -0.01 7.83 3.08; C 2.71 3.13 1.93; O 2.71 3.13 3.08; C 5.39 4.72 1.61; O 5.42 4.70 2.79; C 2.75 6.24 1.54; O 2.71 6.26 2.72; C 0.04 1.55 1.54; O -0.01 1.57 2.72; C -2.68 6.24 1.54; O -2.71 6.26 2.72; C 5.42 7.82 1.93; O 5.42 7.83 3.08; C -0.04 4.72 1.61; O 0.00 4.70 2.79; C 2.67 9.40 1.61; O 2.71 9.39 2.79; C 5.45 1.54 1.54; O 5.42 1.57 2.72"}}, {"copies": 13, "per_nm²": 12.8, "each_further_copy_eV": {"rev-vdW-DF2": -0.47, "r²SCAN+rVV10": -0.8, "optB88-vdW": -0.43, "RPBE": 0.44, "range": "1.24 eV, 232% of their mean size (0.37 eV without RPBE)", "signs": "differ, but only by RPBE's"}, "mean_of_all_copies_eV": {"rev-vdW-DF2": -1.77, "r²SCAN+rVV10": -1.94, "optB88-vdW": -1.71, "RPBE": -1.13}, "in_rev-vdW-DF2": {"copies_by_their_bonds": {"C to 1 Ru": 6, "C to 3 Ru": 4, "C to 2 Ru": 3}, "bonds_to_the_slab_Å": {"C–Ru": "1.91 to 2.17"}, "to_the_nearest_other_copy_Å": "2.77 to 2.88", "mean_bader_charge_e": -0.24, "work_function_eV": 7.05, "largest_move_of_a_slab_atom_Å": 0.15, "the_last_copy_is_bonded": "C to 1 Ru", "the_last_copy's_wavenumbers_cm-1": "128 162 370 415 425 1988", "structure_Å": "C 4.14 3.97 1.53; O 4.11 4.16 2.70; C -3.02 7.95 1.94; O -3.14 8.01 3.09; C -1.10 5.67 1.95; O -0.98 5.75 3.09; C 2.08 6.59 1.67; O 2.13 6.56 2.84; C 6.01 1.93 1.66; O 5.96 1.91 2.83; C 8.13 0.00 1.60; O 8.13 0.00 2.78; C 1.29 3.93 1.53; O 1.13 3.82 2.70; C 0.04 0.88 1.66; O 0.03 0.94 2.83; C -0.15 8.39 1.87; O -0.19 8.60 3.01; C 2.75 1.47 1.53; O 2.90 1.42 2.71; C 6.82 5.17 1.95; O 6.82 5.03 3.09; C 8.68 2.98 1.88; O 8.88 2.90 3.01; C 5.00 7.43 1.88; O 4.83 7.29 3.01"}}, {"copies": 16, "per_nm²": 15.7, "each_further_copy_eV": {"rev-vdW-DF2": -0.27, "r²SCAN+rVV10": -0.32, "optB88-vdW": -0.01, "RPBE": 0.97, "range": "1.29 eV, 329% of their mean size (0.31 eV without RPBE)", "signs": "differ, but only by RPBE's"}, "mean_of_all_copies_eV": {"rev-vdW-DF2": -1.49, "r²SCAN+rVV10": -1.63, "optB88-vdW": -1.39, "RPBE": -0.73}, "in_rev-vdW-DF2": {"copies_by_their_bonds": {"C to 3 Ru": 16}, "bonds_to_the_slab_Å": {"C–Ru": "2.12 to 2.16"}, "to_the_nearest_other_copy_Å": "2.71", "mean_bader_charge_e": -0.26, "work_function_eV": 7.84, "largest_move_of_a_slab_atom_Å": 0.12, "the_last_copy's_wavenumbers_cm-1": "252 256 355 381 389 1822", "structure_Å": "C 2.74 6.24 1.59; O 2.72 6.25 2.76; C 8.16 1.55 1.59; O 8.15 1.55 2.76; C 0.03 1.55 1.59; O 0.01 1.55 2.76; C 4.09 8.59 1.59; O 4.08 8.60 2.76; C 0.03 6.24 1.59; O 0.01 6.25 2.76; C 4.10 3.89 1.59; O 4.08 3.90 2.76; C 5.45 1.55 1.59; O 5.44 1.55 2.76; C 1.38 -0.80 1.59; O 1.37 -0.79 2.76; C 5.45 6.24 1.59; O 5.44 6.25 2.76; C 4.09 -0.80 1.59; O 4.08 -0.79 2.76; C -4.04 3.89 1.59; O -4.05 3.90 2.76; C -2.68 6.24 1.59; O -2.70 6.25 2.76; C 2.74 1.55 1.59; O 2.72 1.55 2.76; C 1.38 3.89 1.59; O 1.37 3.90 2.76; C 6.81 -0.80 1.59; O 6.79 -0.79 2.76; C -1.33 3.89 1.59; O -1.34 3.90 2.76"}}, {"copies": 18, "per_nm²": 17.7, "each_further_copy_eV": {"rev-vdW-DF2": 3.46, "r²SCAN+rVV10": 3.2, "optB88-vdW": 3.47, "RPBE": 4.39, "range": "1.19 eV, 33% of their mean size (0.27 eV without RPBE)", "signs": "agree"}, "mean_of_all_copies_eV": {"rev-vdW-DF2": -0.94, "r²SCAN+rVV10": -1.1, "optB88-vdW": -0.85, "RPBE": -0.16}, "in_rev-vdW-DF2": {"copies_by_their_bonds": {"C to 1 Ru": 7, "C to 3 Ru": 7, "C to 2 Ru": 4}, "bonds_to_the_slab_Å": {"C–Ru": "1.89 to 2.53"}, "to_the_nearest_other_copy_Å": "2.28 to 2.47", "mean_bader_charge_e": -0.21, "work_function_eV": 7.14, "largest_move_of_a_slab_atom_Å": 0.76, "the_last_copy_is_bonded": "C to 3 Ru", "the_last_copy's_wavenumbers_cm-1": "222 340 374 403 503 1758", "structure_Å": "C 5.67 5.15 1.65; O 5.71 5.07 2.81; C 5.89 7.52 2.01; O 6.01 7.42 3.14; C 3.98 8.86 1.50; O 3.99 8.92 2.68; C 5.51 2.64 1.90; O 5.48 2.48 3.04; C 1.25 3.03 1.71; O 1.24 2.96 2.88; C 7.35 0.81 2.07; O 7.49 0.84 3.20; C 1.01 0.54 1.95; O 0.87 0.52 3.09; C -2.69 6.06 1.48; O -2.71 6.00 2.66; C 0.08 7.01 1.81; O -0.24 7.05 2.93; C 7.81 3.44 1.92; O 7.73 3.56 3.05; C 5.27 0.01 1.54; O 5.20 0.01 2.72; C -0.69 4.53 1.65; O -0.81 4.47 2.82; C -2.49 8.33 1.98; O -2.42 8.45 3.11; C -1.09 1.99 1.60; O -1.11 2.00 2.77; C 3.24 1.58 1.60; O 3.22 1.54 2.76; C 3.47 4.14 1.73; O 3.53 4.09 2.90; C 1.44 5.38 2.66; O 1.44 5.37 3.80; C 3.20 6.61 1.69; O 3.39 6.69 2.86"}}, {"copies": 20, "per_nm²": 19.6, "mean_of_all_copies_eV": {"rev-vdW-DF2": -0.4, "r²SCAN+rVV10": -0.54, "optB88-vdW": -0.3, "RPBE": 0.41}, "in_rev-vdW-DF2": {"copies_by_their_bonds": {"C to 3 Ru": 8, "C to 2 Ru": 7, "C to 1 Ru": 5}, "bonds_to_the_slab_Å": {"C–Ru": "1.89 to 2.54"}, "to_the_nearest_other_copy_Å": "2.16 to 2.35", "mean_bader_charge_e": -0.2, "work_function_eV": 7.12, "largest_move_of_a_slab_atom_Å": 0.88, "the_last_copy_is_bonded": "C to 3 Ru", "the_last_copy's_wavenumbers_cm-1": "380 389 440 517 565 1845", "structure_Å": "C 5.87 1.62 1.55; O 5.99 1.71 2.72; C 2.14 9.15 1.59; O 2.09 9.20 2.75; C -2.69 8.25 2.36; O -2.63 8.28 3.50; C 1.26 0.64 1.92; O 1.24 0.69 3.07; C -3.43 6.27 1.77; O -3.37 6.06 2.92; C 0.60 4.74 1.91; O 0.54 4.88 3.06; C 8.42 1.97 1.54; O 8.28 2.02 2.69; C 4.25 3.44 1.53; O 4.33 3.49 2.69; C 2.89 5.41 1.67; O 2.91 5.39 2.84; C 1.96 2.95 1.86; O 2.08 2.99 3.01; C 9.84 0.02 1.93; O 9.71 0.22 3.08; C 6.71 3.91 1.43; O 6.71 3.87 2.60; C -1.74 4.28 1.55; O -1.86 4.32 2.72; C 5.56 7.77 2.77; O 5.64 7.75 3.90; C 5.12 5.91 1.64; O 5.16 5.62 2.78; C -0.26 2.62 2.54; O -0.32 2.55 3.68; C -0.37 8.82 1.86; O -0.21 8.78 3.01; C 3.69 1.14 2.42; O 3.67 1.25 3.56; C 1.39 7.06 1.61; O 1.38 7.08 2.78; C -1.05 6.63 1.62; O -1.00 6.56 2.79"}}], "denser_layers": "The search stopped once further copies bound over 3.5 eV more weakly than a lone one on PET-MAD. Beyond 16 in the cell further copies are unbound against CO(g) in every method, so those rows are forced packings. A real layer may saturate well before that, or take up more by rebuilding the face further.", "lower_structures": ["In rev-vdW-DF2, with 20 in the cell, a start in which two copies came within bonding distance ended 7.80 eV a cell lower, so that layer is at best metastable."], "whether_the_methods_agree_on_further_copies": {"margin_eV": 0.05, "on_each_member's_sign": {"agree": 7, "disagree": 2}, "on_each_pair's_order": {"agree": 33, "disagree": 1, "too_close_to_tell": 2}}, "doubts": ["Some of these results are doubtful; see the notes after them."], "notes_on_the_results": {"doubts": ["With 20 in the cell, atoms of the slab move by up to 0.9 Å, which the listed structures don't show. So those energies include a lifting of atoms or a rebuilding of the face, which wasn't searched for itself. They can lie several eV a cell above the lowest, so no further copy's energy is listed between such a row and the next."]}, "run_times": ["a search for a fragment's layers with the learned potential PET-MAD (104 atoms): 2,716 s on 16 vCPUs (AMD EPYC).", "anneals by molecular dynamics, and relaxations with a learned potential, and not DFT, 10 runs (66 to 104 atoms): 67 to 202 s each on one shared H100.", "relaxations with a learned potential, and not DFT, 10 runs (66 to 104 atoms): 1 to 5 s each on one shared H100.", "rev-vdW-DF2 relaxation of a slab in our DFT code, 38 runs (64 to 104 atoms): 29 to 220 s each on 16 vCPUs (AMD EPYC, Intel Xeon).", "rev-vdW-DF2 single point on a slab in our DFT code, with a search for lower electronic states, 12 runs (64 to 104 atoms): 16 to 329 s each on 16 vCPUs (AMD EPYC, Intel Xeon).", "r²SCAN+rVV10 single point on a slab in our DFT code, with a search for lower electronic states, 11 runs (64 to 104 atoms): 102 to 149 s each on 16 vCPUs (AMD EPYC).", "optB88-vdW single point on a slab in our DFT code, with a search for lower electronic states, 11 runs (64 to 104 atoms): 32 to 76 s each on 16 vCPUs (AMD EPYC).", "RPBE single point on a slab in our DFT code, with a search for lower electronic states, 11 runs (64 to 104 atoms): 24 to 41 s each on 16 vCPUs (AMD EPYC).", "rev-vdW-DF2 force constants of an adsorbate by finite differences in our DFT code, 10 runs (66 to 104 atoms): 127 to 245 s each on 16 vCPUs (AMD EPYC, Intel Xeon)."]}